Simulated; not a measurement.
{"formula": "SrAg3Ga3", "space_group": "P2_1/m", "property": "electric field gradients and quadrupole couplings", "method": {"name": "r²SCAN", "program": "dft", "known_error": "In our tests on 74 crystals, 83 quadrupole couplings of various elements lay typically 10% from the measured ones, and within 25% four times in five, though small ones can be far off."}, "notes": ["The gradients are for atoms at rest. Vzz is the tensor's principal value of largest size. A coupling is the size of eQVzz/h, for the isotope's tabulated quadrupole moment Q (Stone, IAEA, INDC(NDS)-0833, 2021). A site's number counts its element's sites in the structure's order."], "caution": "Some of these results are doubtful; see the notes after them.", "structure": {"cell": {"a": 7.566, "b": 4.443, "c": 9.06, "beta": 106.36}, "sites": [["Sr", "2e", 0.1012, 0.25, 0.3292], ["Ag", "2e", 0.2759, 0.25, 0.7558], ["Ag", "2e", 0.4862, 0.25, 0.0987], ["Ag", "2e", 0.7367, 0.25, 0.9038], ["Ga", "2e", 0.0926, 0.25, 0.9537], ["Ga", "2e", 0.5392, 0.25, 0.6154], ["Ga", "2e", 0.691, 0.25, 0.4]], "relaxed_in": "r²SCAN", "starting_structure": "a calculated one from the Alexandria database"}, "values": {"sites": {"Sr": {"Vzz_1e21_V_per_m2": -1.23, "asymmetry": 0.94, "isotope": "87Sr", "quadrupole_coupling_size_MHz": 9.05, "highest_NQR_line_MHz": 1.39}, "Ag1": {"Vzz_1e21_V_per_m2": -5.0, "asymmetry": 0.47}, "Ag2": {"Vzz_1e21_V_per_m2": -2.38, "asymmetry": 0.88}, "Ag3": {"Vzz_1e21_V_per_m2": 3.49, "asymmetry": 0.02}, "Ga1": {"Vzz_1e21_V_per_m2": -3.69, "asymmetry": 0.56, "Vzz_axis": "towards a neighbouring Ag", "isotope": "69Ga", "quadrupole_coupling_size_MHz": 15.2, "highest_NQR_line_MHz": 8.01}, "Ga2": {"Vzz_1e21_V_per_m2": -5.03, "asymmetry": 0.64, "Vzz_axis": "towards a neighbouring Ag", "isotope": "69Ga", "quadrupole_coupling_size_MHz": 20.8, "highest_NQR_line_MHz": 11.1}, "Ga3": {"Vzz_1e21_V_per_m2": 2.46, "asymmetry": 0.45, "Vzz_axis": "at 80° to its shortest bond (to Ga)", "isotope": "69Ga", "quadrupole_coupling_size_MHz": 10.2, "highest_NQR_line_MHz": 5.26}}}, "ground_state": {"method": "r²SCAN", "program": "dft", "energy_above_hull_meV_per_atom": 91, "magnetic_order": "none"}, "notes_on_the_results": {"notes": ["By Löwdin's projections, Ga1's p orbital along the axis of Vzz holds 0.88 electrons, and the two across it 0.81 each on average; Ga2's p orbital along the axis of Vzz holds 0.81 electrons, and the two across it 0.71 each on average; Ga3's p orbital along the axis of Vzz holds 0.78 electrons, and the two across it 0.78 each on average. These counts move charge from anions to cations, so they compare only between sites with like neighbours, and to about 0.03 electron. In our tests an imbalance of under 0.2 electron followed the gradient poorly.", "At Sr, Ag1, Ag2 and Ag3, a coarser mesh of k-points may change the gradient by up to a quarter, or by 0.04 × 10²¹ V/m² where it is small.", "Where the asymmetry is near 1, Vzz's sign and axis say little."]}, "run_times": {"this_property": ["r²SCAN single point with electric field gradients, 2 runs (14 atoms): 32 s (288 k-points) and 33 s (672 k-points) on 16 vCPUs.", "r²SCAN single point (14 atoms, 288 k-points): 50 s on 16 vCPUs (Intel Xeon).", "Together these used 31 vCPU-minutes."]}}